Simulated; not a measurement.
{"formula": "Y6SnGe2S3", "space_group": "C2/m", "property": "electric field gradients and quadrupole couplings", "method": {"name": "r²SCAN", "program": "dft", "known_error": "In our tests on 74 crystals, 83 quadrupole couplings of various elements lay typically 10% from the measured ones, and within 25% four times in five, though small ones can be far off."}, "notes": ["The gradients are for atoms at rest. Vzz is the tensor's principal value of largest size. A coupling is the size of eQVzz/h, for the isotope's tabulated quadrupole moment Q (Stone, IAEA, INDC(NDS)-0833, 2021). A site's number counts its element's sites in the structure's order.", "Spin–orbit coupling is left out, which can move the gradients at and beside Sn. In our tests it moved some heavy elements' by next to nothing, and Bi's in Bi₂Se₃ by over half."], "caution": "Some of these results are doubtful; see the notes after them.", "values": {"sites": {"Y1": {"Vzz_1e21_V_per_m2": 1.24, "asymmetry": 0.34}, "Y2": {"Vzz_1e21_V_per_m2": -1.34, "asymmetry": 0.76}, "Y3": {"Vzz_1e21_V_per_m2": 1.17, "asymmetry": 0.3}, "Sn": {"Vzz_1e21_V_per_m2": 10.2, "asymmetry": 0.43}, "Ge": {"Vzz_1e21_V_per_m2": 0.83, "asymmetry": 0.73, "isotope": "73Ge", "quadrupole_coupling_size_MHz": 3.95, "highest_NQR_line_MHz": 0.629}, "S1": {"Vzz_1e21_V_per_m2": -2.38, "asymmetry": 0.08, "Vzz_axis": "at 50° to its shortest bond (to Y)", "isotope": "33S", "quadrupole_coupling_size_MHz": 3.99, "highest_NQR_line_MHz": 2.0}, "S2": {"Vzz_1e21_V_per_m2": -2.01, "asymmetry": 0.2, "Vzz_axis": "at 45° to its shortest bond (to Y)", "isotope": "33S", "quadrupole_coupling_size_MHz": 3.37, "highest_NQR_line_MHz": 1.7}}}, "structure": {"cell": {"a": 17.897, "b": 4.07, "c": 8.245, "beta": 103.36}, "sites": [["Y", "4i", 0.1694, 0, 0.5806], ["Y", "4i", 0.1714, 0, 0.0911], ["Y", "4i", 0.501, 0, 0.2648], ["Sn", "2a", 0, 0, 0], ["Ge", "4i", 0.3337, 0, 0.6662], ["S", "2c", 0, 0, 0.5], ["S", "4i", 0.333, 0, 0.168]], "relaxed_in": "r²SCAN", "starting_structure": "a calculated one from the Alexandria database"}, "ground_state": {"method": "r²SCAN", "program": "dft", "energy_above_hull_meV_per_atom": 72, "magnetic_order": "none"}, "notes_on_the_results": {"notes": ["By Löwdin's projections, S1's p orbital along the axis of Vzz holds 1.60 electrons, and the two across it 1.58 each on average; S2's p orbital along the axis of Vzz holds 1.61 electrons, and the two across it 1.60 each on average. These counts move charge from anions to cations, so they compare only between sites with like neighbours, and to about 0.03 electron. In our tests an imbalance of under 0.2 electron followed the gradient poorly.", "At Y1, Y2, Y3, Sn and Ge, a coarser mesh of k-points may change the gradient by up to a quarter, or by 0.04 × 10²¹ V/m² where it is small."]}, "run_times": {"this_property": ["r²SCAN single point with electric field gradients, 2 runs (12 atoms): 11 s (288 k-points) and 27 s (756 k-points) on 16 vCPUs (AMD EPYC).", "r²SCAN single point (12 atoms, 288 k-points): 19 s on 16 vCPUs (AMD EPYC).", "Together these used 15 vCPU-minutes."]}}